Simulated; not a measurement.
{"formula": "FeS2", "space_group": "Pa-3", "property": "the elastic constants, and the bulk, shear and Young's moduli, in a hybrid", "method": {"name": "small strains in a hybrid, starting from the crystal as relaxed in HSEsol", "program": "dft", "run_in": "HSEsol", "as_run": ["The DFT code strained the relaxed crystal in HSEsol. Its stresses are corrected for a coarse k-mesh by runs of r²SCAN."], "in_general": "The crystal is strained slightly along each independent direction, in the hybrid that relaxed it and its own magnetic order. Each cell's atoms are relaxed on a coarse k-mesh, and r²SCAN's change of stress on a fine one corrects for that, except in a magnetic or correlated insulator, or where a strain nearly closes r²SCAN's gap. The moduli are Hill's means at 0 K. The DFT code relaxes the crystal and each strained cell's atoms, and gives the stresses. Our own scripts combine them and fit the constants."}, "notes": ["The DFT code strained the relaxed crystal in HSEsol. Its stresses are corrected for a coarse k-mesh by runs of r²SCAN."], "values": {"bulk_modulus_in_GPa": 156, "shear_modulus_in_GPa": 155, "Young's_modulus_in_GPa": 348}, "structure": {"cell": {"a": 5.353}, "sites": [["Fe", "4a", 0, 0, 0], ["S", "8c", 0.3871, 0.3871, 0.3871]], "relaxed_in": "HSEsol", "starting_structure": "a measured one from the Crystallography Open Database"}, "notes_on_the_results": {"notes": ["Elastic constants in GPa (atoms relaxed under strains of about 1%): C₁₁ = 422, C₁₂ = 22.4, C₄₄ = 130.", "A polycrystal, by Hill's mean: bulk modulus 156 GPa, shear modulus 155 GPa, Young's modulus 348 GPa, Poisson's ratio 0.13.", "Held at the hybrid's lattice and not its own, and with its atoms relaxed, r²SCAN gives a bulk modulus of 178 GPa and a shear modulus of 156 GPa."]}, "run_times": {"this_calculation": ["r²SCAN relaxation in a fixed cell for the elastic constants (12 atoms, 128 k-points, 4 steps): 32 s on 4 vCPUs (AMD EPYC).", "r²SCAN relaxation in a fixed cell for the elastic constants, 2 runs (12 atoms, 128 k-points, 5 steps): 37 s each on 16 vCPUs (AMD EPYC).", "HSEsol relaxation in a fixed cell for the elastic constants, 2 runs (12 atoms, 32 k-points, 4 steps): 2.1 to 3.5 min each on 16 vCPUs.", "r²SCAN single point for the elastic constants, 4 runs (12 atoms): from 7 s (32 k-points) to 21 s (128 k-points) on 4 vCPUs, summing to 52 s.", "Together these used 1.9 vCPU-hours."]}}